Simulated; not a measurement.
{"material": "amorphous Dy₁O₁.₀₉N₀.₂₇ on GaN", "family": "amorphous insulators on GaN and silicon carbide", "design": {"channel": "GaN", "host": "Dy", "guest": null, "share": 0.2, "nitrogen": 0.2}, "what": "one cell of amorphous Dy₁O₁.₀₉N₀.₂₇", "formula": "Dy41N11O45", "method": "Quenched from the melt with the learned potential PET-MAD, which also gave the vibrations, and relaxed with its cell in r²SCAN (our DFT code). The gap with vibrations is from one snapshot, so its difference from the gap at rest is noisy. A gap is at Γ. It passes over one filled level for every 20 anions, and up to as many empty ones that are spread over fewer than ten atoms. The optical permittivity is from r²SCAN in VASP.", "check_against_measurements": {"summary": "Barriers for holes were compared with 18 photoemission values from three groups, mostly of simple oxides on GaN. A change of insulator within one group's values was 0.63 eV off, against 1.03 eV for predicting no change, but among the metal oxides alone it was hardly better than predicting no change. Barriers for electrons failed the same check (1.6 eV off, no better than no change), and oxynitrides, the interface's own dipole and the other properties are unchecked.", "properties": {"barrier for holes": {"bar": "missed, with an error in a change of 0.63 eV, where 0.5 was allowed and predicting no change gives 1.03", "least_change_taken_as_resolved": "0.65 eV"}}, "failed": {"barrier for electrons": "an error in a change of 1.63 eV, against a bar of 0.50 and 1.60 for predicting no change"}}, "known_limit": "Against 12 measured cases on GaN and SiC, ten of this method's conduction edges were within about 0.8 eV, as often high as low. MgO's was about 3 eV too low, and that of an oxide of Al and Ti 1.5 eV too high. So a change in the barrier for electrons between insulators was no better than predicting none. Where our DFT code holds a lanthanide's 4f shell in the core, it uses pslibrary's PAW files with an added f projector. That projector was set by agreement with VASP, so a repeat in VASP isn't wholly independent.", "caveats": ["The learned potential treated Dy as Y. DFT has Dy with its 4f shell in the core, so the edges leave out any 4f levels.", "By our own rule, a cell is partly crystallised if its cations' strongest Bragg peak is over half a perfect crystal's. Glassy ones have 0.15 to 0.4 of it, and some lie between.", "The hybrid's gaps of these glasses can miss those of real films by about 2 eV either way. Silica's is 9.9 eV against a measured 8.9 (Afanas'ev and Stesmans, 2000), and MgO's barriers on GaN are 2.3 eV for holes and 0.1 for electrons, against a measured 1.2 and 2.8 (Supardan and colleagues, 2019)."], "quench_ps": 13.8, "partly_crystallised": false, "density_g_cm3": 8.104, "optical_permittivity_zz": 4.42, "gap_ev": {"r2scan": 2.568, "hse06": 3.3, "dielectric_dependent_pbe0": 3.841, "dielectric_dependent_pbe0_with_vibrations": 3.678}, "cations": {"Dy": {"anions_around": 5.659, "median_bond_angstrom": 2.28}}, "largest_force_left_ev_angstrom": 0.015, "structure_from_learned_potential": {"lattice_angstrom": [[11.613, 0.0, 0.0], [0.0, 11.613, 0.0], [0.0, 0.0, 11.613]], "sites_fractional": [["Dy", 0.1104, 0.6148, 0.3192], ["O", 0.2332, 0.499, 0.4066], ["N", 0.2464, 0.6936, 0.753], ["Dy", 0.597, 0.3665, 0.7754], ["Dy", 0.0527, 0.0688, 0.6465], ["Dy", 0.6061, 0.2938, 0.236], ["Dy", 0.8815, 0.3786, 0.2915], ["Dy", 0.6511, 0.8513, 0.0057], ["O", 0.9839, 0.5213, 0.2173], ["O", 0.7731, 0.2458, 0.4142], ["N", 0.2052, 0.4376, 0.6543], ["Dy", 0.6007, 0.1387, 0.9846], ["O", 0.5099, 0.6496, 0.4021], ["Dy", 0.3523, 0.678, 0.0263], ["N", 0.4242, 0.3149, 0.8339], ["Dy", 0.6708, 0.639, 0.2815], ["Dy", 0.8255, 0.0315, 0.8195], ["O", 0.5156, 0.5354, 0.6903], ["Dy", 0.0904, 0.5055, 0.0573], ["Dy", 0.0778, 0.3613, 0.7795], ["O", 0.9802, 0.9686, 0.5085], ["O", 0.2268, 0.9779, 0.5933], ["Dy", 0.0703, 0.7671, 0.8333], ["O", 0.2634, 0.2497, 0.3799], ["Dy", 0.8562, 0.5805, 0.8744], ["Dy", 0.1193, 0.8734, 0.4419], ["O", 0.7851, 0.027, 0.2783], ["O", 0.0035, 0.9569, 0.7945], ["Dy", 0.898, 0.5984, 0.5743], ["Dy", 0.6054, 0.9769, 0.2659], ["Dy", 0.5686, 0.001, 0.6957], ["O", 0.0559, 0.791, 0.267], ["Dy", 0.158, 0.184, 0.2339], ["O", 0.4668, 0.8909, 0.3702], ["Dy", 0.0986, 0.0559, 0.9324], ["Dy", 0.9194, 0.7765, 0.1323], ["O", 0.208, 0.8944, 0.9147], ["Dy", 0.3387, 0.1813, 0.7313], ["O", 0.2552, 0.7385, 0.423], ["N", 0.1978, 0.0066, 0.3197], ["Dy", 0.869, 0.0886, 0.1296], ["O", 0.7038, 0.4401, 0.9108], ["O", 0.8553, 0.1213, 0.6466], ["O", 0.052, 0.6742, 0.5005], ["O", 0.3291, 0.8304, 0.1345], ["Dy", 0.8208, 0.0492, 0.46], ["Dy", 0.3457, 0.4087, 0.2805], ["O", 0.4444, 0.1387, 0.5808], ["O", 0.2142, 0.349, 0.1561], ["N", 0.7271, 0.6398, 0.485], ["Dy", 0.3858, 0.7376, 0.2945], ["O", 0.5168, 0.376, 0.3892], ["Dy", 0.5818, 0.5044, 0.0456], ["O", 0.041, 0.2537, 0.6134], ["Dy", 0.144, 0.3555, 0.4948], ["Dy", 0.5824, 0.5104, 0.5149], ["N", 0.4202, 0.0372, 0.8216], ["N", 0.9976, 0.672, 0.9864], ["O", 0.4978, 0.6369, 0.1565], ["O", 0.8938, 0.4433, 0.7123], ["N", 0.6484, 0.9923, 0.5121], ["O", 0.9263, 0.6859, 0.738], ["O", 0.6593, 0.3493, 0.6001], ["O", 0.4588, 0.567, 0.9188], ["O", 0.7539, 0.0141, 0.9957], ["Dy", 0.5914, 0.8053, 0.5007], ["O", 0.9365, 0.1529, 0.9379], ["Dy", 0.3774, 0.9655, 0.9988], ["Dy", 0.3552, 0.056, 0.4214], ["O", 0.517, 0.1391, 0.3254], ["Dy", 0.2183, 0.6217, 0.5738], ["N", 0.4734, 0.3498, 0.1171], ["Dy", 0.3173, 0.8751, 0.7401], ["O", 0.4617, 0.8045, 0.9248], ["O", 0.1592, 0.1797, 0.8028], ["O", 0.234, 0.105, 0.0679], ["Dy", 0.8544, 0.3056, 0.5879], ["O", 0.6997, 0.1997, 0.8292], ["O", 0.9993, 0.9539, 0.0836], ["Dy", 0.5866, 0.2111, 0.4868], ["O", 0.7105, 0.4624, 0.215], ["O", 0.692, 0.6743, 0.9212], ["N", 0.5394, 0.9976, 0.0883], ["Dy", 0.8261, 0.3018, 0.9463], ["O", 0.4911, 0.8268, 0.6589], ["N", 0.7311, 0.7862, 0.1779], ["Dy", 0.5531, 0.6962, 0.7999], ["O", 0.6821, 0.9062, 0.8056], ["O", 0.2121, 0.4348, 0.9209], ["Dy", 0.3365, 0.4921, 0.7872], ["O", 0.2397, 0.6, 0.1708], ["O", 0.7312, 0.2338, 0.0969], ["Dy", 0.3216, 0.297, 0.0066], ["O", 0.9571, 0.4255, 0.4588], ["O", 0.9656, 0.4226, 0.9402], ["Dy", 0.165, 0.9074, 0.1657], ["O", 0.9752, 0.2291, 0.2223]]}, "structure_after_r2scan": {"lattice_angstrom": [[11.582, 0.507, -0.151], [0.507, 11.46, 0.043], [-0.151, 0.043, 11.659]], "sites_fractional": [["Dy", 0.114, 0.6114, 0.3117], ["O", 0.2351, 0.4757, 0.3995], ["N", 0.2449, 0.6887, 0.7476], ["Dy", 0.6036, 0.381, 0.7815], ["Dy", 0.0521, 0.0599, 0.6312], ["Dy", 0.6307, 0.2533, 0.2481], ["Dy", 0.8842, 0.3907, 0.2899], ["Dy", 0.6633, 0.8643, 0.9933], ["O", 0.9689, 0.5401, 0.2135], ["O", 0.7661, 0.2473, 0.4174], ["N", 0.2173, 0.4237, 0.6542], ["Dy", 0.5848, 0.1671, 0.9646], ["O", 0.5107, 0.6521, 0.407], ["Dy", 0.3562, 0.689, 0.0247], ["N", 0.4504, 0.2967, 0.8488], ["Dy", 0.6572, 0.6271, 0.2813], ["Dy", 0.8321, 0.0576, 0.8149], ["O", 0.5025, 0.5337, 0.6825], ["Dy", 0.087, 0.5159, 0.0553], ["Dy", 0.0775, 0.3765, 0.7798], ["O", 0.9796, 0.982, 0.4856], ["O", 0.224, 0.9616, 0.5744], ["Dy", 0.0706, 0.7692, 0.8357], ["O", 0.2488, 0.2197, 0.3801], ["Dy", 0.8591, 0.593, 0.86], ["Dy", 0.1199, 0.8715, 0.4225], ["O", 0.7499, 0.06, 0.2709], ["O", 0.022, 0.9659, 0.7892], ["Dy", 0.905, 0.5943, 0.5678], ["Dy", 0.596, 0.9633, 0.2502], ["Dy", 0.5459, 0.0016, 0.7027], ["O", 0.0314, 0.7966, 0.2613], ["Dy", 0.1494, 0.1579, 0.2152], ["O", 0.4741, 0.8879, 0.3752], ["Dy", 0.1111, 0.0657, 0.9343], ["Dy", 0.8935, 0.7607, 0.1351], ["O", 0.2023, 0.8754, 0.9483], ["Dy", 0.3298, 0.2035, 0.7384], ["O", 0.2509, 0.719, 0.413], ["N", 0.2146, 0.9752, 0.3044], ["Dy", 0.871, 0.0818, 0.1275], ["O", 0.7028, 0.466, 0.9186], ["O", 0.86, 0.1226, 0.6397], ["O", 0.0553, 0.66, 0.4893], ["O", 0.3565, 0.8409, 0.1341], ["Dy", 0.8067, 0.0517, 0.4561], ["Dy", 0.3548, 0.3506, 0.2938], ["O", 0.4327, 0.14, 0.5901], ["O", 0.206, 0.3496, 0.1608], ["N", 0.7287, 0.6255, 0.4824], ["Dy", 0.3844, 0.7445, 0.297], ["O", 0.5212, 0.3686, 0.3955], ["Dy", 0.5672, 0.471, 0.0655], ["O", 0.051, 0.2484, 0.6253], ["Dy", 0.1444, 0.3434, 0.4949], ["Dy", 0.5812, 0.5042, 0.514], ["N", 0.379, 0.0283, 0.8092], ["N", 0.9868, 0.6791, 0.9806], ["O", 0.4871, 0.6169, 0.1643], ["O", 0.8918, 0.4508, 0.7052], ["N", 0.6501, 0.989, 0.5345], ["O", 0.943, 0.6866, 0.7277], ["O", 0.6576, 0.3401, 0.6089], ["O", 0.4624, 0.5594, 0.9223], ["O", 0.8391, 0.9223, 0.0297], ["Dy", 0.5984, 0.8019, 0.5049], ["O", 0.9303, 0.1478, 0.9427], ["Dy", 0.3828, 0.9723, 0.9999], ["Dy", 0.3491, 0.0435, 0.4239], ["O", 0.502, 0.1396, 0.3358], ["Dy", 0.2238, 0.6082, 0.5642], ["N", 0.4739, 0.3215, 0.1259], ["Dy", 0.3125, 0.8703, 0.7288], ["O", 0.4668, 0.8042, 0.9215], ["O", 0.1729, 0.2195, 0.8465], ["O", 0.2565, 0.121, 0.0584], ["Dy", 0.8525, 0.3077, 0.5856], ["O", 0.7251, 0.2306, 0.8393], ["O", 0.0557, 0.0274, 0.1105], ["Dy", 0.5723, 0.2067, 0.5014], ["O", 0.7063, 0.445, 0.2158], ["O", 0.708, 0.7204, 0.8695], ["N", 0.5513, 0.0168, 0.0732], ["Dy", 0.832, 0.3174, 0.9653], ["O", 0.4954, 0.8223, 0.6645], ["N", 0.7008, 0.7834, 0.1866], ["Dy", 0.5464, 0.6812, 0.8039], ["O", 0.6603, 0.0066, 0.8513], ["O", 0.214, 0.456, 0.9232], ["Dy", 0.331, 0.5031, 0.7924], ["O", 0.2145, 0.651, 0.1526], ["O", 0.7252, 0.2259, 0.0829], ["Dy", 0.3098, 0.2969, 0.0118], ["O", 0.9594, 0.4167, 0.461], ["O", 0.971, 0.4295, 0.9384], ["Dy", 0.1626, 0.8671, 0.1473], ["O", 0.9627, 0.2374, 0.2119]]}, "run_times": ["r²SCAN and HSE06 on the channel's crystal in our DFT code (4 atoms): 11 s on 16 vCPUs (Intel Xeon).", "melt, quench and vibrations of the glass with PET-MAD, 6 runs (97 atoms): 1,680 to 1,815 s each on 4 vCPUs (AMD EPYC).", "r²SCAN relaxation of the glass in our DFT code, 6 runs (97 atoms): 115 to 648 s each on 16 vCPUs (AMD EPYC, Intel Xeon).", "levels of the glass in our DFT code, once with HSE06 and twice with dielectric-dependent PBE0, 6 runs (97 atoms): 254 to 353 s each on 16 vCPUs (AMD EPYC).", "melt and quench of the insulator on the channel with PET-MAD, 10 runs (280 atoms): 1,324 to 10,022 s each on 16 vCPUs (AMD EPYC, Intel Xeon).", "r²SCAN relaxation of the stack in our DFT code, 10 runs (370 atoms): 465 to 1,111 s each on 16 vCPUs (AMD EPYC, Intel Xeon)."]}